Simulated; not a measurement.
{"formula": "MnHfTiO6", "space_group": "P4_2nm", "property": "magnetic ground state among collinear orders", "method": {"name": "r²SCAN+U (U = 1.7 eV on Mn and 1.4 eV on Ti)", "program": "dft", "known_error": "On oxides and halides with a U in our tests, it told rightly whether a magnet has a net moment or is an antiferromagnet in 158 of 184, missed measured ordered moments by 0.3 μB on average, and gave an order to 10 of 11 that really have none. Its competing phases and elements may have used any of our builds. Put on one zero, their energies agreed within 0.13 meV per atom in nine of ten, but about one magnetic run in fifty ended in another state."}, "notes": ["The moments are spins alone, and a site's is that within a sphere whose radius is about 0.4 of its atom's shortest bond.", "The values with spin–orbit coupling rest on a further run, with no atom moved and the spins started along c. All the others leave it out.", "In our tests on oxides, the gap in r²SCAN with a U missed measured ones by 0.5 eV on average, and was about as often too wide as too narrow."], "caution": "Some of these results are doubtful; see the notes after them.", "values": {"magnetic_order": "antiferromagnetic", "kind_of_order_is_decided_in_this_method": true, "net_moment_μB_per_formula_unit": 0.0, "site_moments_μB": {"Mn": [2.62, -2.62]}, "with_spin_orbit": {"sizes_of_spin_moments_μB": {"Mn": 2.62}}, "without_it_on_the_same_k_points": {"sizes_of_spin_moments_μB": {"Mn": 2.62}}, "list_of_orders": [{"order": "the ground state's order (spins opposed in half of the Mn–Mn pairs at 4.62 Å and half at 5.59 Å)", "energy_meV_per_magnetic_atom": -3.0}, {"order": "spins opposed in all of the Mn–Mn pairs at 4.62 Å and half at 5.59 Å", "energy_meV_per_magnetic_atom": -2.5}, {"order": "parallel spins", "energy_meV_per_magnetic_atom": 0}, {"order": "spins opposed in none of the Mn–Mn pairs at 4.62 Å and half at 5.59 Å", "energy_meV_per_magnetic_atom": 0.9}]}, "structure": {"cell": {"a": 4.616, "c": 9.071}, "sites": [["Mn", "2a", 0, 0, 0], ["Hf", "2a", 0, 0, 0.3322], ["Ti", "2a", 0, 0, 0.666], ["O", "4c", 0.1836, 0.1836, 0.8376], ["O", "4c", 0.1976, 0.1976, 0.1558], ["O", "4c", 0.2052, 0.2052, 0.5078]], "relaxed_in": "r²SCAN+U (U = 1.7 eV on Mn and 1.4 eV on Ti)", "starting_structure": "a calculated one from the Alexandria database"}, "ground_state": {"method": "r²SCAN+U", "program": "dft", "energy_above_hull_meV_per_atom": 58}, "notes_on_the_results": {"notes": ["By their coarse meshes of k-points, the list's energies can be several meV off.", "Spins are opposed in half of the Mn–Mn pairs at 4.62 Å and in half at 5.59 Å. The spins form (100) layers 2.3 Å apart, two up and two down.", "This is the lowest state found from eight collinear starts. The list's distances and energies, per Mn, are from rougher runs with fewer k-points, on the structure relaxed from parallel spins. With the full k-points, and relaxed only where that promised a gain, this state lies 3.0 meV per Mn below parallel spins. Relaxing this order promised next to no gain, so its structure is the one to which the parallel start relaxed. The list leaves out further states, from +1.6 up."]}}